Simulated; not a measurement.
{"property": "migration barrier of a dopant or an impurity", "host": "Y3Al5O12", "host_structure": "garnet", "guest": "As", "defect": "interstitial As", "charge": -1, "unpaired_electrons": 0, "choice_of_charge": "A rough first look in r²SCAN tried the charges +5, +3, +1 and −1. This one was taken as the lowest of those over part of the gap. It needn't be the stable one at a given Fermi level.", "definition": "The highest point of the lowest path that was found on which the guest can travel without end in at least one direction, counted from the defect's lowest form (a form is a relaxed local minimum), at a fixed charge and spin. As for diffusion in equilibrium, the path needn't pass through that form, though a guest that starts there has to get out of it first. The guest may take a host atom's site while that atom stays beside it (within 3.3 Å for the lowest form, unless the path has a lower one, and about 4.7 Å on the way, or 0.3 Å more in the larger cell). It leaves out the energy to form the defect, and any trapping at others.", "method": "Plane-wave PAW DFT in our DFT code, on the host's r²SCAN lattice, with the supercell fixed and all atoms free. Forms were relaxed from many starts and joined by climbing-image elastic bands, in r²SCAN at 420 eV, in 80 sites with one mean-value k-point. The search then went on from its low forms and hops in 320 sites with the Γ point. In all it took 152 relaxations and 105 bands in r²SCAN. r²SCAN's barrier is from single points on the deciding structures, at 520 eV with one mean-value k-point. HSE06's adds to each of those the change from r²SCAN to HSE06 in the 80-site cell, where both relaxed the forms and the bands. HSE06 had no search of its own. The barrier has no spin polarisation. Single points at 420 eV, with the searches' k-points, then tested the lowest form and the highest saddle against r²SCAN's triplet and, if that lay under 2.5 eV above, against a start with opposite spins. Warnings about magnetism can come from those. A charged cell has a uniform background, and no correction, which would nearly cancel in a barrier. There is no zero-point, thermal, spin–orbit or added dispersion term.", "known_errors": "Against measured barriers of interstitials, r²SCAN missed 13 in covalent semiconductors, mostly silicon, by 0.11 eV on average (at worst 0.75 too low); 5 of H, Li and He in TiO₂, SnO₂ and In₂O₃ by 0.42 eV on average (at worst 1.15 too low); and 10 loosely measured ones, most in nitrides, by 0.43 eV on average (at worst 1.15 too low). HSE06 did about as well. None was of a halogen or in HfO₂, ZrO₂ or Al₂O₃, and a measured barrier can include trapping or be along a harder direction. The search can miss a lower form or path. A second one, with other random starts and twice the effort, moved 3 of 97 barriers by over 0.1 eV. VASP, on the same structures, came within 0.02 eV of 18 r²SCAN barriers of closed-shell defects in hosts with a gap, on average, and 0.11 at worst.", "doubts": ["Some of these results are doubtful; see the notes after them."], "migration_barrier_eV": {"r2SCAN": 0.94, "HSE06": 0.95}, "r2SCAN_barrier_is_for_travel": "in all three dimensions", "directions": {"about": "These are r²SCAN's as relaxed, and those by extent count from form A. Directions and planes are in the conventional cell, and stand for their equivalents, which together may span more dimensions than one path does. All but the lowest had a lighter search, and so are upper bounds.", "r2SCAN_barriers_by_extent_of_travel_eV": {"in all three dimensions": 0.94}}, "path": {"about": "Structures and energies here are r²SCAN's as relaxed, before the final single points, and energies count from form A. A letter stands for all of a form's copies by symmetry, and a hop may be taken either way. Up to five of the lowest forms are listed, with those on the path. Other atoms than those named may lie well off their sites.", "forms": {"A": {"r2SCAN_energy_eV": 0.0, "is": "As between the sites. Nearest to the guest are 2 O at 2.00 to 2.14 Å and 2 Al at 2.23 to 2.30 Å."}, "B": {"r2SCAN_energy_eV": 0.17, "is": "As 0.6 Å from a site of O, with a displaced O atom 1.9 Å from it. Nearest to the guest are 1 O at 1.91 Å and 2 Al at 2.22 to 2.33 Å."}, "C": {"r2SCAN_energy_eV": 0.3, "is": "As 0.3 Å from a site of O, with a displaced O atom 1.8 Å from it. Nearest to the guest are 1 O at 1.82 Å and 1 Al at 2.26 Å."}, "D": {"r2SCAN_energy_eV": 0.42, "is": "As between the sites, with a displaced Al atom 2.3 Å from it. Nearest to the guest are 1 O at 1.96 Å, 1 O at 2.20 Å and 1 Al at 2.27 Å."}, "E": {"r2SCAN_energy_eV": 0.44, "is": "As 0.3 Å from a site of O, with a displaced O atom 1.8 Å from it. Nearest to the guest are 1 O at 1.79 Å and 1 Al at 2.23 Å."}, "F": {"r2SCAN_energy_eV": 0.49, "is": "As between the sites. Nearest to the guest are 2 O at 2.04 to 2.05 Å and 2 Al at 2.27 Å."}}, "hops": [{"hop": 1, "between": ["A", "C"], "largest_moves": "O by 1.8 Å and As by 1.3 Å", "r2SCAN_energies_along_it_eV": [0.0, 0.18, 0.52, 0.72, 0.94, 0.59, 0.3], "is_the_highest": true}, {"hop": 2, "between": ["F", "C"], "largest_moves": "O by 1.9 Å and As by 1.2 Å", "r2SCAN_energies_along_it_eV": [0.49, 0.56, 0.62, 0.7, 0.81, 0.89, 0.54, 0.3]}, {"hop": 3, "between": ["A", "A"], "largest_moves": "As by 1.5 Å", "r2SCAN_energies_along_it_eV": [0.0, 0.15, 0.3, 0.42, 0.48, 0.36, 0.1, 0.0]}], "a_sequence_of_hops_that_repeats": [1, 2, 2, 1, 3, 3], "at_the_highest_saddle": "Nearest to the guest are 1 O at 1.80 Å and 2 Al at 2.20 to 2.23 Å."}, "r2SCAN_as_relaxed_by_sites_in_the_supercell_eV": {"80": 0.93, "320": 0.94, "80, for the larger cell's form and saddle": 0.93}, "structures": {"about": "The cells are the host's r²SCAN ones. The atoms are those within 4.5 Å of the guest, in Å from it, as r²SCAN relaxed them. The saddle needn't lie beside the lowest form.", "space_group": "Ia-3d (230)", "conventional_cell_ang": [[12.009, 0.0, 0.0], [0.0, 12.009, 0.0], [0.0, 0.0, 12.009]], "supercell_ang": [[12.009, 12.009, 0.0], [12.009, -12.009, 0.0], [-12.009, 0.0, -12.009]], "lowest_form": ["As 0.00 0.00 0.00", "O -1.75 0.96 0.11", "O 1.66 -1.29 -0.40", "Al 0.68 1.63 -1.37", "Al 0.51 -2.11 0.76", "O -0.74 -1.73 1.97", "Al -2.60 -0.32 -0.79", "O 0.89 2.29 1.32", "Y -1.00 1.43 2.28", "Y 0.46 -1.80 -2.23", "O 0.20 0.75 -2.84", "O -0.21 -3.17 -0.47", "O -2.01 -1.41 -2.07", "Al 1.96 1.25 2.22", "O 2.42 1.63 -1.56", "O -0.15 3.15 -1.26", "O 3.10 0.02 1.60", "O -3.16 -1.50 0.41", "O 0.84 0.57 3.43", "O 1.75 -2.54 1.94", "Y 3.57 -0.34 -0.87", "Al -2.53 -1.88 2.22", "Y -2.64 2.75 -0.76", "O -2.82 -0.01 2.78", "O -3.78 0.83 -1.49", "Y 0.48 -1.81 3.72", "Y -2.52 -3.33 -0.82", "O -2.98 2.54 1.68", "Al -1.04 1.28 -3.97", "O 3.06 -2.24 -2.15", "Y 0.44 4.30 0.71", "Al 3.49 -1.80 2.19"], "highest_saddle": ["As 0.00 0.00 0.00", "O -1.36 -0.66 -0.97", "Al 0.88 -1.90 0.68", "Al -1.02 1.91 0.54", "O 1.07 2.50 0.12", "O -0.17 1.37 2.39", "O 1.94 -0.98 1.74", "Al 2.08 1.56 -1.04", "Y -2.34 -1.47 0.66", "O 1.69 0.35 -2.31", "O -1.53 2.08 -1.32", "O -2.67 1.10 0.89", "Y -0.97 0.03 -2.86", "O 1.91 -2.25 -0.73", "O -0.49 -2.84 1.17", "Y 2.17 1.66 1.95", "O 3.35 0.96 0.08", "Al -0.81 0.10 3.45", "Al 2.17 -1.45 -2.59", "O 0.40 -1.82 -3.19", "O -2.06 -1.05 2.92", "O -1.25 3.54 1.15", "O -2.25 -2.07 -2.51", "Y 3.71 -1.41 0.42", "Al -0.83 -2.98 -2.63", "Al -0.85 3.10 -2.57", "O 0.38 -1.08 4.04", "Y -3.79 1.48 -1.06", "O -0.26 -4.08 -1.35", "O -0.26 1.98 -3.81", "O -4.18 -0.88 -0.77", "Al 2.22 -1.45 3.49", "O -3.30 0.34 -3.00", "O 2.75 2.79 -2.19"]}, "notes_on_the_results": {"doubts": ["In r²SCAN a form with the displaced host atom further from the guest, or the host further rearranged, lies up to 0.4 eV below the lowest compact form. It isn't the zero here, so the barrier may be too low by that much, or the defect may break up before it travels.", "The lowest form's or the saddle's largest moves, in the smaller cell and then in HSE06, add up to over 0.8 Å, so HSE06's value is less sure."]}, "warnings_in_any_run_including_those_set_aside": {"cutoff_below_recommended": "The cutoff of 420 eV is below the recommended 500 eV.", "changed_orbitals": "An atom's p, d or f electrons moved to other orbitals or atoms between two SCF runs.", "neb_end_point": "The first end point has a residual force of 0.0503 eV/Å, so the barrier from this end point is underestimated.", "lost_moment": "An atom or the cell lost its initial magnetic moment."}, "run_times": ["a first look at one charge, with several r²SCAN relaxations side by side, in our DFT code (81 atoms): 208 s on 16 vCPUs (AMD EPYC).", "a stretch of the search, which is many r²SCAN relaxations and elastic bands, in our DFT code, 4 runs (81 to 321 atoms): 628 to 6,223 s each on 16 vCPUs (AMD EPYC).", "r²SCAN single point, in our DFT code, 2 runs (81 atoms): 15 to 17 s each on 16 vCPUs (AMD EPYC).", "r²SCAN single point, at the higher cutoff and on the finer mesh, in our DFT code, 7 runs (321 atoms): 83 to 109 s each on 16 vCPUs (AMD EPYC).", "relaxations in r²SCAN and then in HSE06, in our DFT code, 2 runs (81 atoms): 66 to 67 s each on 16 vCPUs (AMD EPYC).", "elastic bands in r²SCAN and then in HSE06, with their ends' relaxations, in our DFT code, 5 runs (81 atoms): 351 to 459 s each on 16 vCPUs (AMD EPYC).", "HSE06 single point, in our DFT code (81 atoms): 37 s on 16 vCPUs (AMD EPYC).", "r²SCAN single points that test a closed shell against spin-polarised states, in our DFT code, 3 runs (81 to 321 atoms): 43 to 296 s each on 16 vCPUs (AMD EPYC)."]}